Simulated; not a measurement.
{"formula": "GdH2Cl", "space_group": "R-3m", "property": "Bader charges", "method": {"name": "r²SCAN+rVV10, with Bader's analysis of the density", "program": "our DFT code", "known_error": "In our tests on over 100 crystals, our DFT code's and VASP's mean charges of an element differed by 0.01 e in the median, and by about 0.3 e at most, in perchlorates, where our DFT code's match a calculation with all the electrons."}, "notes": ["A Bader charge is not an oxidation state: in a salt it's usually smaller, and in an alloy it also counts how the atoms share the space.", "Our own script averages the atoms' charges, and gives any maximum of the density on a bond between two like atoms of a non-metal or metalloid to those atoms.", "The remaining notes are on the crystal's structure and ground state.", "The gap in r²SCAN+rVV10 is typically 20 to 30% too narrow, by our tests.", "r²SCAN+rVV10 can choose the wrong magnetic order, or give one to a crystal that really has none."], "structure": {"cell": {"a": 3.743, "c": 29.326}, "sites": [["Gd", "6c", 0, 0, 0.1109], ["H", "6c", 0, 0, 0.1874], ["H", "6c", 0, 0, 0.4522], ["Cl", "6c", 0, 0, 0.2829]], "relaxed_in": "r²SCAN+rVV10", "starting_structure": "a calculated one, made by putting other elements into a structure from the Materials Project or the Crystallography Open Database and relaxing it with the learned potential PET-OMat"}, "values": {"mean_charges_e": {"Gd": 1.92, "H": -0.61, "Cl": -0.7}, "mean_basin_volumes_Å3": {"Gd": 15.4, "H": 7.6, "Cl": 28.7}}, "ground_state": {"method": "r²SCAN+rVV10", "program": "our DFT code", "energy_above_hull_meV_per_atom": 0, "magnetic_order": "antiferromagnetic"}, "run_times": {"this_property": ["Our DFT code, r²SCAN+rVV10 single point with Bader charges (16 atoms, 196 k-points, spin-polarised): 14 s on 16 vCPUs (AMD EPYC)."]}}